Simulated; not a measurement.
{"formula": "BaPt2S3", "space_group": "P4_12_12", "property": "point defect", "of": {"defect": "interstitial H"}, "method": {"name": "r²SCAN supercell at one k-point, searched from several starting structures in PBEsol, corrected for its size, and set against HSE06's band edges", "program": "VASP 6.6.1, with our DFT code for the band edges and the permittivity, and pydefect 0.10.1 for the correction", "known_error": "Hydrogen's levels were 0.07 eV from measured ones on average in eight semiconductors; formation energies were 0.5 eV off for Schottky and Frenkel pairs, nearly all in halides, and a like calculation of neutral oxygen vacancies was 0.8 eV off."}, "notes": ["Charges from +1 to −1 were calculated, in a supercell of 48 atoms whose images lie 9.6 Å apart. There, at one mean-value k-point, away from Γ, VASP relaxed 13 defect structures with PBEsol, and then, with r²SCAN, the best at each charge that the defect held. A relaxation stops, often at its first step in the second functional, once it is predicted to gain under 4 meV more in the first or 8 meV in the second, and that gain is counted. One that runs out of steps may have up to 50 meV left. The size correction (after Kumagai and Oba) uses a static permittivity of 13.5 to 17.0 by axis.", "H₂ is taken as no richer than at 1000 K and 1 bar, and all else is at 0 K. Steam and hydrogen's other gaseous compounds are counted only as solids at 0 K, so in a crystal that hydrogen reduces easily the true formation energy is higher.", "The remaining notes are on the crystal's structure and ground state.", "The gap in r²SCAN is typically 20 to 30% too narrow, by our tests."], "caution": "Some of these results are doubtful; see the notes after them.", "values": {"host_band_gap_eV": 2.07, "stable_charges": [1, 0, -1], "transition_levels": [{"charges": "+1/0", "above_valence_band_eV": 1.25, "below_conduction_band_eV": 0.82}, {"charges": "0/-1", "above_valence_band_eV": 1.33, "below_conduction_band_eV": 0.74}], "formation_energy_with_fermi_level_at_valence_band_top_eV": {"+1": 0.55, "0": 1.8, "-1": 3.13}, "formation_energy_with_fermi_level_in_mid_gap_eV": 1.58, "growth_for_these_energies": {"favours_the_defect": "most", "chemical_potentials_from_elements_at_0_K_eV": {"H": -0.71}, "in_equilibrium_with": ["H₂ gas at 1000 K and 1 bar"]}, "unpaired_electrons": {"+1": 0, "0": 1, "-1": 0}, "capture_of_a_carrier": {"charge_before": 0, "captures": "hole", "zero_phonon_line_eV": 1.25, "relaxation_energy_eV": 0.81, "mean_phonon_energy_meV": null, "huang_rhys_factor": null, "classical_barrier_to_nonradiative_capture_eV": null, "emission_peak_if_radiative_eV": null, "emission_width_at_300_K_eV": null}}, "structure": {"cell": {"a": 6.815, "c": 12.387}, "sites": [["Ba", "4a", 0.1768, 0.1768, 0], ["Pt", "8b", 0.0062, 0.25, 0.3749], ["S", "4a", 0.7444, 0.7444, 0], ["S", "8b", 0.165, 0.256, 0.7461]], "relaxed_in": "r²SCAN", "starting_structure": "a measured one from the Crystallography Open Database"}, "ground_state": {"method": "r²SCAN", "program": "our DFT code", "energy_above_hull_meV_per_atom": 0, "magnetic_order": "none"}, "notes_on_the_results": {"notes": ["Aligned by the mean electrostatic potential, HSE06's valence-band top lies 0.52 eV below r²SCAN's, and its conduction-band bottom 0.34 eV above r²SCAN's, whose gap is 1.21 eV with the supercell's settings. These values leave out spin–orbit coupling, which narrows the ground state's gap by 0.02 eV. Unless it is said below, a deep level stays put while those edges move, so its depth changes by that edge's shift.", "At a charge of +1, it has 1 S at 1.35 Å. At a charge of 0, with one unpaired electron and 44% of the atoms' spin on one Pt, it has 1 Pt at 1.68 Å. At a charge of −1, it has 1 Pt at 1.81 Å and 2 Ba at 2.58 to 2.62 Å.", "At a charge of 0 the defect can capture a hole from the valence-band top, which frees 1.25 eV. The atoms then rearrange, by 7.7 amu^½ Å in mass-weighted distance, and give 0.81 eV to phonons, so the emission peaks at 0.44 eV. Of that relaxation, 0.10 eV is the correction for the cell's size, mostly for the ions' polarisation beyond it. The motion and its forces are only those within the cell. An atom moves by 1.5 Å or more, so that distance is too long if a like site lies nearer. By the forces that set off that motion, the phonons' mean energy is 69 meV, and so the Huang–Rhys factor is 12. That makes the band 0.56 eV wide at half its height in the cold, and 0.60 eV at 300 K. The two states' parabolas cross 0.06 eV up, which is the classical barrier to capture without light. Any error in HSE06's gap passes into these energies. One pair of parabolas doesn't describe so long a move, so the phonons' energy, the Huang–Rhys factor and the barrier can't be trusted. By these energies so much of what the capture frees goes to phonons that it would hardly give light, so its peak and width are only for information. In our tests in GaN, this method's emission peaks were 0.15 to 0.9 eV too low.", "At a charge of −1 at least one starting structure didn't settle, or rearranged the whole cell, and is left out.", "The charge 0 is stable by only 0.04 eV, which is within this method's error, so it may not be stable at all. Only its likeliest places were calculated, so a lower one may have been missed. Only the nearest neighbours are listed, so longer bonds may be left out.", "Another form of this crystal is 4 meV per atom lower, so this one may be unstable to a distortion that this supercell can't hold."]}, "run_times": {"this_property": ["Our DFT code, r²SCAN single point (24 atoms, 16 k-points): 16 s on 4 vCPUs (AMD EPYC).", "Our DFT code, HSE06 single point with band energies (24 atoms, 32 k-points, bands at 3 k-points): 3.0 min on 32 vCPUs (AMD EPYC).", "Our DFT code, r²SCAN single point with band energies (24 atoms, 75 k-points, bands at 4 k-points): 16 s on 16 vCPUs (AMD EPYC).", "Our DFT code, r²SCAN DFPT Γ-point phonons, permittivity and Born charges with their ground state (24 atoms, 36 k-points, further k-points of its own for the field's response): 3.7 min on 16 vCPUs (AMD EPYC).", "pydefect, finite-size charge corrections, 15 runs: 2 to 3 s each on 4 vCPUs (AMD EPYC), summing to 40 s.", "Its runs, timed or not, include those on the perfect crystal, and any on an element, but not those behind its hull of competing phases."]}}